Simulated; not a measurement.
{"formula": "Sc9Te2", "space_group": "Cmc2_1", "property": "surface energy and work function", "of": {"face": "(0 1 0)", "terminations": ["Sc, with 3 Sc at 0.19 Å beneath it as cut", "Sc, with 3 Sc at 0.13 Å beneath it as cut"]}, "method": {"name": "r²SCAN on a slab", "program": "dft", "known_error": "In our r²SCAN tests on four faces of Fe and Ni, work functions were 0.25 to 1.0 eV too low, and Fe's mean surface energy matched measurement; other magnets' are untested."}, "notes": ["The slab was started in the crystal's magnetic order, and no other was tried at the face.", "The surface stress is rough: in our test on one face of a metal, it went from 0.8 to 1.9 N/m with the mesh and the thickness.", "The cut breaks 25.9 Sc–Sc (3.00 to 3.65 Å) and 10.4 Sc–Te (2.98 to 3.24 Å) bonds per nm², for the two new faces together.", "The slab's two sides differ, so its energy and stress are their means, and any pair of numbers is in the order of the terminations.", "The slab is bare and stoichiometric. A learned potential (PET-OMat) chose its cut and starting positions, from which r²SCAN relaxed it, with its middle held. A reconstruction may have been missed, and no other thickness was tried.", "The values leave out spin–orbit coupling."], "caution": "Some of these results are doubtful; see the notes after them.", "values": {"mean_surface_energy_J_per_m2": 1.18, "work_function_eV": [3.29, 2.96], "mean_tensile_surface_stress_averaged_over_directions_N_per_m": 0.8, "outer_atoms_move_out_from_slab_middle_A": [{"Sc": -0.39}, {"Sc": -0.17}]}, "structure": {"cell": {"a": 7.769, "b": 15.61, "c": 17.397}, "sites": [["Sc", "4a", 0, 0.0144, 0], ["Sc", "4a", 0, 0.068, 0.2078], ["Sc", "4a", 0, 0.1368, 0.768], ["Sc", "4a", 0, 0.1825, 0.3692], ["Sc", "4a", 0, 0.2251, 0.5907], ["Sc", "4a", 0, 0.2647, 0.0777], ["Sc", "4a", 0, 0.3254, 0.8626], ["Sc", "4a", 0, 0.3872, 0.3067], ["Sc", "4a", 0, 0.4234, 0.715], ["Sc", "4a", 0, 0.4755, 0.4862], ["Sc", "8b", 0.2176, 0.0117, 0.3446], ["Sc", "8b", 0.2179, 0.2384, 0.2321], ["Sc", "8b", 0.2191, 0.1744, 0.9248], ["Sc", "8b", 0.2189, 0.4259, 0.1514], ["Te", "8b", 0.2469, 0.3802, 0.59], ["Te", "8b", 0.2485, 0.3694, 0.9868]], "relaxed_in": "r²SCAN", "starting_structure": "a calculated one from the Materials Project", "slab": {"atoms": 88, "thickness_A": 15.6, "surface_cell": {"a": 7.77, "b": 17.4, "gamma": 90.0}}}, "ground_state": {"method": "r²SCAN", "program": "dft", "energy_above_hull_meV_per_atom": 1, "magnetic_order": "ferrimagnetic", "kind_of_order_is_decided_in_this_method": false}, "notes_on_the_results": {"notes": ["The final run, on a finer mesh than the relaxation's, leaves forces of up to 0.13 eV/Å, so the moves are rough.", "Another cut of this face gives 1.14 J/m², as the mean of its two sides.", "Another cut of this face gives 1.18 J/m².", "The remaining notes are on the crystal's structure and ground state.", "DFT often gives a metal weak moments that the real one lacks, so this one's may not be real."]}, "run_times": {"this_property": ["The learned potential PET-OMat, first guess at the structure, which DFT may not use (44 atoms): 12 s on 4 vCPUs (Intel Xeon).", "The learned potential PET-OMat, screening and relaxations of candidate slabs, 3 runs (at most 96 atoms): from 1.7 min (1 face) to 3.5 min (7 faces) on 16 vCPUs (AMD EPYC), summing to 7.0 min.", "r²SCAN relaxation in a fixed cell (44 atoms, 25 k-points, spin-polarised, cell with vacuum, 5 steps): 6.8 min on 16 vCPUs (AMD EPYC).", "r²SCAN relaxation in a fixed cell, 5 runs (88 atoms, spin-polarised, cell with vacuum): from 14 min (10 k-points, 5 steps) to 28 min (15 k-points, 10 steps) on 32 vCPUs (AMD EPYC), summing to 1.7 h.", "r²SCAN single point, 2 runs (44 atoms, spin-polarised): 9.0 min (49 k-points, cell with vacuum) and 12 min (196 k-points) on 16 vCPUs (AMD EPYC).", "r²SCAN single point, 7 runs (spin-polarised): from 9.7 min (44 atoms, 210 k-points) to 18 min (88 atoms, 28 k-points, cell with vacuum) on 32 vCPUs (AMD EPYC), summing to 92 min.", "Together these used 112 vCPU-hours.", "These runs were for 6 cuts of its faces together."]}}